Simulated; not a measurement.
{"material": "amorphous Sn₆₈Al₁₈In₁₄ oxide", "family": "amorphous oxide semiconductors", "design": {"base": "Sn", "second": "Al", "second_percent": 18, "third": "In", "third_percent": 14, "fourth": null, "fourth_percent": 0}, "nominal_atomic_percent": {"Al": 6.34, "In": 4.93, "O": 64.79, "Sn": 23.94}, "method": "One cell of this glass, which learned potentials quenched from the melt and DFT then relaxed. One cell's values scatter about the glass's. Springs kept the hot anions from pairing. So fast a quench leaves more disorder than a real glass has, and the composition may really crystallise or unmix. VASP then calculated the cells in r²SCAN+rVV10 at one k-point, without spin. A learned potential proposes how the ions follow a strain or a field, and directions in which it slides are pinned. That can leave one cell's modulus a fifth too high. The moduli are Voigt's averages, an upper bound. Neighbours are counted within 1.32 times the cation's usual distance to its three nearest anions, and their means are over the cations. The mean bond length averages each kind of bond's median. The formation energy is from the elements' crystals and molecules, with no correction. The electrons' responses are plain r²SCAN's. The spectrum is of independent electrons on a finer mesh, with the empty bands raised by HSE06's shift. Tauc's line is fitted where α is 30,000 to 200,000 per cm, and no gap is given where it ends well below the cells' lowest transitions. The index is at 633 nm, from ε∞ in a finite field, with that spectrum's dispersion.", "check_against_measurements": {"summary": "Against measurements on dense films and bulk glasses of oxides and oxynitrides, this method's mean error, and its root-mean-square error in a change, were: density 1% low and 5% (45 cases); Young's modulus 18% low and 21% (29 cases); index 1% high and 3% (34 cases); dielectric constant κ 3% low and 37% (76 cases); Tauc gap 13% low and 23% (31 cases, and 1 with no value). Over amorphous materials of all sorts, they were 1% high and 2% for 50 bond lengths, and 1% high and 13% for 53 coordination numbers. No formation energy or thermal conductivity was compared.", "properties": {"density": {"bar": "met", "least_change_taken_as_resolved": "12%"}, "Young's modulus": {"bar": "missed, with an error in a change of 21% (23% among films), against a bar of 11% and 64% for predicting no change", "least_change_taken_as_resolved": "26%"}, "refractive index": {"bar": "missed, with an error in a change of 4.1% among films, against a bar of 3.5% and 19% for predicting no change", "least_change_taken_as_resolved": "7%"}, "dielectric constant κ": {"bar": "missed, with an error in a change of 37% (45% among films), against a bar of 15% and 90% for predicting no change", "least_change_taken_as_resolved": "57%"}, "mean bond length": {"bar": "missed, with an error in a change of 2.7% among films, against a bar of 2% and 22% for predicting no change", "least_change_taken_as_resolved": "4%"}, "mean coordination number": {"bar": "missed, with an error in a change of 13% (15% among films), against a bar of 10% and 69% for predicting no change", "least_change_taken_as_resolved": "17%"}}}, "atoms_in_the_cell": {"Al": 6, "In": 4, "O": 63, "Sn": 24}, "density_g_per_cm3": 6.245, "youngs_modulus_gpa": 131.845, "mean_coordination": 5.676, "mean_bond_length_angstrom": 2.041, "formation_energy_ev_per_atom": -1.974, "bulk_modulus_gpa": 127.975, "shear_modulus_gpa": 49.629, "failures": [], "structure_from_the_learned_potential": {"cubic_cell_side_angstrom": 10.608, "positions_angstrom": {"Al": [[1.287, 4.522, 0.147], [1.16, 0.256, 3.962], [7.535, 4.593, 1.532], [4.484, 3.868, 1.91], [3.694, 9.838, 1.854], [6.955, 10.543, 8.905]], "In": [[2.717, 3.19, 7.662], [5.793, 5.38, 9.537], [8.93, 1.933, 10.301], [9.727, 7.073, 6.452]], "O": [[2.477, 3.294, 0.938], [6.114, 7.52, 9.977], [8.767, 0.338, 8.677], [6.705, 8.971, 8.009], [9.075, 7.23, 4.494], [3.173, 1.546, 6.175], [3.577, 4.635, 6.307], [3.035, 0.14, 3.468], [5.59, 7.1, 2.514], [3.762, 2.854, 3.349], [1.173, 6.448, 7.044], [0.617, 0.264, 7.875], [5.035, 3.081, 8.762], [0.306, 7.688, 9.406], [5.07, 2.382, 1.044], [4.636, 5.17, 0.619], [0.485, 4.69, 1.98], [2.871, 1.372, 8.826], [8.063, 10.186, 5.32], [1.262, 3.949, 4.758], [5.51, 10.226, 1.784], [8.658, 8.784, 10.377], [8.848, 6.335, 8.266], [6.249, 7.741, 5.545], [7.969, 2.958, 1.246], [2.082, 6.284, 0.341], [8.21, 3.342, 8.839], [3.698, 7.022, 5.334], [1.07, 6.756, 4.191], [3.179, 8.359, 2.84], [2.157, 4.663, 9.07], [5.222, 10.242, 9.598], [8.553, 0.479, 1.417], [1.043, 1.68, 2.69], [6.403, 4.945, 7.575], [6.509, 5.364, 4.876], [5.146, 10.157, 4.66], [0.13, 1.162, 5.193], [10.093, 7.395, 1.43], [8.92, 3.354, 3.923], [0.267, 10.334, 0.269], [9.479, 4.922, 6.211], [4.087, 8.408, 0.599], [4.3, 6.596, 8.206], [8.544, 2.207, 6.46], [0.226, 9.66, 3.141], [5.738, 2.858, 5.697], [7.741, 8.531, 2.422], [2.651, 8.735, 8.714], [8.298, 5.656, 2.692], [7.618, 5.572, 0.097], [6.841, 1.234, 10.156], [10.341, 5.098, 10.008], [0.279, 2.63, 10.36], [3.272, 5.143, 2.854], [3.141, 0.428, 0.668], [0.518, 3.213, 7.334], [1.839, 9.723, 5.517], [6.333, 1.667, 3.574], [4.267, 9.432, 6.891], [6.13, 4.231, 2.56], [6.359, 0.85, 7.464], [9.69, 8.971, 7.192]], "Sn": [[4.72, 8.511, 8.799], [2.516, 10.508, 7.332], [10.249, 9.537, 9.096], [6.999, 3.488, 4.243], [6.713, 2.832, 7.508], [10.205, 6.213, 3.023], [3.487, 8.931, 4.733], [1.875, 3.538, 2.908], [9.537, 9.386, 1.726], [9.2, 6.795, 10.217], [10.125, 3.12, 5.484], [7.177, 7.022, 3.829], [4.558, 1.489, 9.961], [6.193, 8.432, 1.12], [9.442, 0.297, 6.539], [6.745, 1.32, 1.656], [2.139, 5.71, 5.426], [2.046, 6.738, 8.906], [3.6, 6.699, 1.635], [1.428, 1.361, 0.694], [9.737, 4.474, 8.179], [4.456, 1.485, 4.581], [5.211, 5.978, 6.316], [6.383, 9.708, 6.186]]}}, "structure_relaxed_by_dft": {"cubic_cell_side_angstrom": 10.599, "positions_angstrom": {"Al": [[1.284, 4.51, 0.139], [1.164, 0.25, 3.952], [7.508, 4.594, 1.53], [4.48, 3.865, 1.915], [3.691, 9.833, 1.868], [6.951, 10.528, 8.897]], "In": [[2.732, 3.185, 7.671], [5.784, 5.376, 9.53], [8.922, 1.938, 10.29], [9.718, 7.064, 6.446]], "O": [[2.481, 3.29, 0.927], [6.101, 7.51, 9.97], [8.754, 0.341, 8.664], [6.703, 8.956, 8.001], [9.066, 7.236, 4.49], [3.186, 1.544, 6.19], [3.582, 4.617, 6.294], [3.031, 0.146, 3.471], [5.592, 7.094, 2.507], [3.751, 2.849, 3.346], [1.177, 6.443, 7.039], [0.616, 0.272, 7.872], [5.019, 3.066, 8.757], [0.297, 7.689, 9.391], [5.071, 2.383, 1.051], [4.639, 5.168, 0.626], [0.496, 4.694, 1.97], [2.851, 1.361, 8.846], [8.061, 10.179, 5.304], [1.261, 3.943, 4.75], [5.511, 10.22, 1.789], [8.633, 8.788, 10.363], [8.823, 6.331, 8.254], [6.227, 7.739, 5.536], [7.953, 2.963, 1.238], [2.086, 6.28, 0.34], [8.202, 3.336, 8.825], [3.689, 7.006, 5.333], [1.066, 6.742, 4.185], [3.186, 8.353, 2.854], [2.156, 4.66, 9.062], [5.215, 10.23, 9.582], [8.558, 0.489, 1.43], [1.04, 1.672, 2.676], [6.398, 4.937, 7.57], [6.514, 5.361, 4.875], [5.146, 10.154, 4.657], [0.141, 1.156, 5.182], [10.076, 7.388, 1.424], [8.936, 3.353, 3.908], [0.262, 10.333, 0.258], [9.464, 4.917, 6.197], [4.08, 8.408, 0.604], [4.294, 6.584, 8.195], [8.537, 2.202, 6.443], [0.239, 9.638, 3.127], [5.731, 2.866, 5.695], [7.736, 8.535, 2.424], [2.645, 8.727, 8.709], [8.281, 5.649, 2.689], [7.602, 5.57, 0.097], [6.836, 1.222, 10.152], [10.338, 5.105, 9.994], [0.282, 2.648, 10.35], [3.268, 5.137, 2.855], [3.138, 0.424, 0.681], [0.53, 3.218, 7.326], [1.836, 9.71, 5.52], [6.335, 1.669, 3.579], [4.259, 9.419, 6.887], [6.12, 4.222, 2.573], [6.354, 0.844, 7.453], [9.686, 8.964, 7.176]], "Sn": [[4.715, 8.499, 8.79], [2.511, 10.5, 7.333], [10.232, 9.534, 9.082], [7.014, 3.487, 4.245], [6.7, 2.828, 7.504], [10.188, 6.205, 3.017], [3.493, 8.919, 4.748], [1.869, 3.53, 2.899], [9.529, 9.378, 1.724], [9.18, 6.792, 10.2], [10.125, 3.114, 5.481], [7.169, 7.023, 3.827], [4.551, 1.479, 9.97], [6.194, 8.434, 1.115], [9.439, 0.299, 6.524], [6.748, 1.321, 1.665], [2.136, 5.695, 5.421], [2.038, 6.732, 8.906], [3.598, 6.696, 1.639], [1.427, 1.362, 0.679], [9.731, 4.468, 8.171], [4.457, 1.492, 4.58], [5.205, 5.962, 6.307], [6.385, 9.699, 6.177]]}}, "run_times": ["melt and quench on the learned potential PET-MAD-S 1.6, 6 runs (97 to 102 atoms): 4,789 to 7,122 s each on 4 vCPUs (Intel Xeon).", "r²SCAN+rVV10 relaxation in VASP, 6 runs (97 to 102 atoms): 330 to 963 s each on 16 vCPUs (AMD EPYC, Intel Xeon).", "r²SCAN response to a field in VASP, 4 runs (97 to 102 atoms): 1,108 to 3,230 s each on 16 vCPUs (AMD EPYC, Intel Xeon).", "r²SCAN+rVV10 force constants in VASP, 4 runs (97 to 102 atoms): 702 to 950 s each on 16 vCPUs (Intel Xeon).", "r²SCAN+rVV10 elastic constants in VASP, 6 runs (97 to 102 atoms): 1,196 to 1,914 s each on 16 vCPUs (AMD EPYC, Intel Xeon).", "HSE06 levels in VASP, 4 runs (97 to 102 atoms): 191 to 354 s each on 16 vCPUs (AMD EPYC, Intel Xeon).", "r²SCAN optical spectrum in VASP, 4 runs (97 to 102 atoms): 1,308 to 1,960 s each on 16 vCPUs (AMD EPYC, Intel Xeon)."]}